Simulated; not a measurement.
{"formula": "FrNiInF6", "space_group": "Imma", "property": "magnetic ordering temperature, exchange couplings and magnons", "method": {"name": "r²SCAN+U (U = 2.4 eV on Ni) fit to collinear orders' energies, with a classical Monte Carlo", "program": "The DFT code and UppASD 6.0.2", "known_error": "On oxides and fluorides with a U it was mostly too low, and came within a quarter of the measured ordering temperature for 7 of 9 in our first test but only 1 of 11 in a second, where it gave 0.1 to 2 times the measured one, and it was far too high for a ferromagnetic iodide."}, "notes": ["These values belong to the calculated collinear order, which may well not be the real one, and another order would have others.", "The couplings are from the energies of collinear orders, with the relaxed crystal held. 13 runs were made, in cells of up to 36 atoms. The k-meshes have 18 to 27 points.", "The magnons are from linear spin-wave theory without anisotropy.", "The Curie–Weiss temperature is much rougher than an ordering temperature, and can have the wrong sign where couplings compete.", "A coupling's neighbours are the number of such pairs that an atom of its first site has, on average.", "With the same couplings, quantum spins S would have mean-field and Curie–Weiss temperatures (S + 1)/S times as large as these classical ones.", "With a U the couplings and magnons may still be too strong. Classical spins order too low, which can hide that in the temperature.", "The values leave out spin–orbit coupling.", "The remaining notes are on the crystal's structure and ground state.", "Nearly all the compounds of Fr from which the hull is built are copies of like elements' compounds, so a missing competing phase is likelier than usual.", "In our tests on five chlorides and bromides, the gap in r²SCAN with a U was up to 1.5 eV too narrow. We have tested no fluoride, whose gap may be several eV too narrow.", "r²SCAN+U can choose the wrong magnetic order, or give one to a crystal that really has none."], "structure": {"cell": {"a": 7.466, "b": 7.745, "c": 10.658}, "sites": [["Fr", "4e", 0, 0.25, 0.601], ["Ni", "4c", 0.25, 0.25, 0.25], ["In", "4a", 0, 0, 0], ["F", "4e", 0, 0.25, 0.3081], ["F", "4e", 0, 0.25, 0.9203], ["F", "16j", 0.2034, 0.0628, 0.1219]], "relaxed_in": "r²SCAN+U (U = 2.4 eV on Ni)", "starting_structure": "a guess, made by putting other elements into another crystal's structure, with its cell estimated from like compounds, by learned potentials and a fit to DFT's volumes"}, "values": {"neel_temperature_K": 16, "mean_field_temperature_K": 53, "curie_weiss_temperature_K": -53, "model_keeps_the_order": true, "magnon_bandwidth_meV": 14, "fastest_magnon_speed_km_per_s": 7.6, "slowest_magnon_speed_km_per_s": 1.8, "mean_spins_with_what_they_induce_μB": {"Ni": 2.0}, "chief_couplings": [{"pair": "Ni–Ni", "distance_Å": 3.73, "neighbours": 2, "spins": "opposed", "J_meV": -6.51}, {"pair": "Ni–Ni", "distance_Å": 6.59, "neighbours": 4, "spins": "opposed", "J_meV": -0.18}]}, "ground_state": {"method": "r²SCAN+U", "program": "dft", "energy_above_hull_meV_per_atom": 0, "magnetic_order": "antiferromagnetic"}, "notes_on_the_results": {"notes": ["They are fitted to E = −Σ J e·e over pairs of unit vectors, so a positive J favours parallel spins. There are 5 couplings, out to 7.6 Å, which take in those of longer bonds. Of the couplings, 3 are too small to tell from none, and taken as none. The fit misses the energies by 0.01 meV per spin, where those energies span 14 meV per spin.", "All of one atom's couplings add up to: Ni +13.7 meV. In such a sum each counts as positive where it favours this order. In the model, parallel spins lie 14 meV per spin above this order, with the structure held.", "In the model this order is stable against every small turn, so no spiral, canting or other order lies lower."]}, "run_times": {"this_property": ["r²SCAN+U single point, 2 runs (18 atoms, 3×3×3 k-mesh, spin-polarised): 54 to 61 s each on 4 vCPUs (Intel Xeon).", "r²SCAN+U single point, 11 runs (36 atoms, spin-polarised): from 32 s (3×3×3 k-mesh) to 71 s (18 k-points) on 16 vCPUs, summing to 9.7 min.", "UppASD, classical Heisenberg Monte Carlo temperature scan with the model's ground state and spin waves (2 spins and 6 couplings per cell, supercells of some thousands of spins): 19 s on 16 vCPUs (AMD EPYC).", "Together these used 2.8 vCPU-hours."]}}